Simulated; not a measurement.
{"formula": "Co3Ni2Rh2", "space_group": "C2/m", "property": "plasma frequency and Fermi velocity", "method": {"name": "r²SCAN", "program": "The DFT code and BoltzTraP2 26.3.1", "known_error": "In our tests on 28 metals, its plasma frequencies missed the measured ones by 13% in the median and were mostly too high, most of all in the magnets Fe and FeSn, at 1.7 and 2.6 times the measured."}, "notes": ["BoltzTraP2 interpolated the bands from 5096 irreducible k-points. The sums over the Fermi surface are at 300 K, without spin–orbit coupling. The plasma frequency is Drude's, unscreened. All electrons are taken to have one mean free path λ, which isn't calculated. Correlations that make electrons heavier are left out.", "These are the figures of the magnetic order that is given, and can change much with that order.", "The remaining notes are on the crystal's structure and ground state.", "r²SCAN puts the magnetic metals Cr, Fe and Co too low in energy beside many of their compounds, so one that has been made can seem unstable, most of all where that element is among its competing phases.", "r²SCAN can give a metal moments that are too large, or that the real one lacks, and can choose the wrong order."], "caution": "The crystal's structure or ground state is in some doubt; see the notes after the results.", "values": {"plasma_frequency_eV": 5.46, "rms_fermi_velocity_1e5_m_per_s": 3.67, "resistivity_times_mean_free_path_1e-16_ohm_m2": 7.6, "lowest_plasma_frequency_eV": 4.74, "highest_plasma_frequency_eV": 6.36, "resistivity_times_mean_free_path_along_best_axis_1e-16_ohm_m2": 5.28, "resistivity_times_mean_free_path_along_worst_axis_1e-16_ohm_m2": 11.1, "spin_polarisation_of_current_percent": 30}, "structure": {"cell": {"a": 10.819, "b": 2.596, "c": 6.247, "beta": 110.01}, "sites": [["Co", "2a", 0, 0, 0], ["Co", "4i", 0.2881, 0, 0.8667], ["Ni", "4i", 0.4208, 0, 0.2714], ["Rh", "4i", 0.1371, 0, 0.4218]], "relaxed_in": "r²SCAN", "starting_structure": "a calculated one from the Alexandria database"}, "ground_state": {"method": "r²SCAN", "program": "dft", "energy_above_hull_meV_per_atom": 55, "magnetic_order": "ferromagnetic"}, "notes_on_the_results": {"notes": ["The plasma frequency is 6.36 eV along b, 5.14 at 9° from a and 4.74 at 9° from the normal to the ab plane, with a root mean square of 5.46.", "The resistivity times λ is 5.28 × 10⁻¹⁶ Ω m² along b, 8.69 at 9° from the normal to the bc plane and 11.1 at 9° from c, with a harmonic mean of 7.60.", "The mean plasma frequency is 4.39 eV for the majority spin and 3.24 eV for the minority spin, which add in squares. In these sums the two spins have 0.20 and 0.79 states per eV and atom, with root-mean-square velocities of 6.58 and 2.44 × 10⁵ m/s. With one relaxation time, the current's spin polarisation is 30%, in favour of the majority spin.", "The remaining notes are on the crystal's structure and ground state.", "The ground state leaves out spin–orbit coupling, which is strong on Rh, and can change or remove the moments, and with them the order and any gap."]}, "run_times": {"this_property": ["r²SCAN single point with band energies, 20 runs (7 atoms, 1,152 k-points, spin-polarised): from 21 s (bands at 320 k-points) to 59 s (bands at 509 k-points) on 16 vCPUs, summing to 12 min.", "BoltzTraP2, band interpolation and Boltzmann transport, 3 runs (7 atoms, 18 bands): from 20 s (700 irreducible k-points) to 31 s (1,796 irreducible k-points) on 4 vCPUs (AMD EPYC), summing to 72 s.", "BoltzTraP2, band interpolation and Boltzmann transport (7 atoms, 18 bands, 5,096 irreducible k-points): 83 s on 32 vCPUs (AMD EPYC).", "Together these used 4.1 vCPU-hours."]}}